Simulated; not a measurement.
{"formula": "AgAlSeS", "space_group": "Cc", "property": "point defect", "of": {"defect": "Sr on Ag's site"}, "method": {"name": "r²SCAN supercell at one k-point, searched from several starting structures in PBEsol, corrected for its size, and set against HSE06's band edges", "program": "VASP 6.6.1, with our DFT code for the band edges and the permittivity, and pydefect 0.10.1 for the correction", "known_error": "Twenty donors' levels were 0.15 eV from measured ones on average, but the seven deeper than 0.1 eV were 0.4 off and the worst 1.4; formation energies were 0.5 eV off for Schottky and Frenkel pairs, nearly all in halides, and a like calculation of neutral oxygen vacancies was 0.8 eV off."}, "notes": ["Charges from +1 to −1 were calculated, in a supercell of 48 atoms whose images lie 10.7 Å apart. There, at one mean-value k-point, away from Γ, VASP relaxed twelve defect structures with PBEsol, and then, with r²SCAN, the best at each charge that the defect held. A relaxation stops, often at its first step in the second functional, once it is predicted to gain under 4 meV more in the first or 8 meV in the second, and that gain is counted. One that runs out of steps may have up to 50 meV left. The size correction (after Kumagai and Oba) uses a static permittivity of 7.8 to 8.3 by axis.", "The remaining notes are on the crystal's structure and ground state.", "r²SCAN puts Cu's and Ag's filled d levels too high, so such a compound's gap is typically 0.6 to 1.1 eV too narrow, and can close."], "caution": "Some of these results are doubtful; see the notes after them.", "values": {"host_band_gap_eV": 2.68, "stable_charges": [1, 0], "transition_levels": [{"charges": "+1/0", "above_valence_band_eV": 2.64, "below_conduction_band_eV": 0.04, "kind": "shallow donor"}], "formation_energy_with_fermi_level_at_valence_band_top_eV": {"+1": 0.2, "0": 2.84, "-1": 5.9}, "formation_energy_with_fermi_level_in_mid_gap_eV": 1.55, "growth_for_these_energies": {"favours_the_defect": "most", "chemical_potentials_from_elements_at_0_K_eV": {"Sr": -4.61, "Ag": 0.0}, "in_equilibrium_with": ["elemental Ag", "solid AgAlS₂ from the Materials Project", "solid SrAl₂S₄ from the Materials Project"]}}, "structure": {"cell": {"a": 8.291, "b": 8.303, "c": 6.677, "beta": 127.36}, "sites": [["Ag", "4a", 0, 0.1414, 0], ["Al", "4a", 0.016, 0.3799, 0.5011], ["Se", "4a", 0.1545, 0.1399, 0.747], ["S", "4a", 0.1173, 0.4013, 0.2543]], "relaxed_in": "r²SCAN", "starting_structure": "a calculated one, made by putting other elements into a structure from the Materials Project or the Crystallography Open Database and relaxing it with the learned potential PET-OMat"}, "ground_state": {"method": "r²SCAN", "program": "our DFT code", "energy_above_hull_meV_per_atom": 4, "magnetic_order": "none"}, "notes_on_the_results": {"notes": ["Aligned by the mean electrostatic potential, HSE06's valence-band top lies 0.47 eV below r²SCAN's, and its conduction-band bottom 0.11 eV above r²SCAN's, whose gap is 2.10 eV with the supercell's settings. Unless it is said below, a deep level stays put while those edges move, so its depth changes by that edge's shift.", "The level (+1/0) is shallow: no deeper state of its electron was found by a search that began in PBEsol, and a hydrogen-like model with a calculated band mass of 0.21 free-electron masses binds it by roughly 0.043 eV. No negative state was found to be stable in the gap (though the crossing (+1/−1) lies only 0.16 eV inside the conduction band).", "At a charge of +1, it has 2 S at 2.81 to 2.85 Å and 2 Se at 2.93 to 3.00 Å, where Ag had 2 S at 2.55 Å and 2 Se at 2.68 Å, and lies 0.3 Å off the site.", "At a charge of −1 it or the atoms near it can rearrange, but the best such structure that was found misses being stable by 0.37 eV where it comes nearest: it has 2 S at 2.87 to 2.89 Å, 2 Se at 2.92 to 2.98 Å and 1 Ag at 3.05 Å, where Ag had 2 S at 2.55 Å and 2 Se at 2.68 Å, and lies 0.3 Å off the site, and one Ag atom has moved 1.2 Å towards the defect's site.", "These energies put the crystal 4 meV per atom above its competing phases of other formulas, which is within the functional's error, so it is taken as level with them, which narrows the chemical potentials' range or fixes them.", "At a charge of −1 the extra electrons spread widely from each of the search's usual starting structures that settled in PBEsol, whose conduction band lies too low. So four distorted starting structures were relaxed again at a k-point where that band lies 0.66 eV higher. The lowest structure that kept those electrons localised was relaxed in r²SCAN at the usual k-point, and kept them there too.", "Only the nearest neighbours are listed, so longer bonds may be left out. HSE06 often makes so wide a gap too narrow, by a few tenths of an eV or, in the widest, by over 2 eV, so levels may lie further from one edge or both than is given, and one just inside the true gap may be missed. The edges' error also passes into the formation energies of charged states, and of those with a shallow or localised carrier."]}, "run_times": {"this_property": ["Our DFT code, r²SCAN single point (8 atoms, 60 k-points): 10 s on 4 vCPUs (AMD EPYC).", "Our DFT code, HSE06 single point with band energies (8 atoms, 60 k-points, bands at 3 k-points): 54 s on 16 vCPUs (AMD EPYC).", "Our DFT code, r²SCAN single point with band energies (8 atoms, 5×5×5 k-mesh, bands at 4 k-points): 14 s on 4 vCPUs (AMD EPYC).", "Our DFT code, r²SCAN DFPT Γ-point phonons, permittivity and Born charges with their ground state (8 atoms, 80 k-points, further k-points of its own for the field's response): 42 s on 16 vCPUs (AMD EPYC).", "pydefect, finite-size charge corrections, 11 runs: 2 to 4 s each on 4 vCPUs (AMD EPYC), summing to 40 s.", "Its runs, timed or not, include those on the perfect crystal, and any on an element, but not those behind its hull of competing phases."]}}